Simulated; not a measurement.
{"formula": "Fe7P4", "space_group": "P-6m2", "property": "magnetic moments under pressure", "method": {"name": "r²SCAN, from cells of slightly less and more volume with the shape and atoms relaxed, at 0 K", "program": "dft", "known_error": "In our tests of r²SCAN on three strongly magnetic metals, the net moment's fall with pressure was within 12% of the measured one in two of them, but three times too small in YFe₂, and in 29 crystals whose d ln m/d ln V was 1 or more, another meta-GGA found no magnetic order in half, and typically differed by a factor of two in the rest."}, "notes": ["The remaining notes are on the crystal's structure and ground state.", "r²SCAN puts the magnetic metals Cr, Fe and Co too low in energy beside many of their compounds, so one that has been made can seem unstable, most of all where that element is among its competing phases.", "r²SCAN can give a metal moments that are too large, or that the real one lacks, and can choose the wrong order."], "caution": "The crystal's structure or ground state is in some doubt; see the notes after the results.", "values": {"log_moment_slope_with_log_volume": 2.07, "hydrostatic_bulk_modulus_GPa": 157}, "structure": {"cell": {"a": 6.58, "c": 3.395}, "sites": [["Fe", "1a", 0, 0, 0], ["Fe", "3j", 0.5408, 0.4592, 0], ["Fe", "3k", 0.1997, 0.8003, 0.5], ["P", "1c", "1/3", "2/3", 0], ["P", "3k", 0.8246, 0.1754, 0.5]], "relaxed_in": "r²SCAN", "starting_structure": "a calculated one from the Alexandria database"}, "ground_state": {"method": "r²SCAN", "program": "dft", "energy_above_hull_meV_per_atom": 98, "magnetic_order": "antiferromagnetic"}, "notes_on_the_results": {"notes": ["With 2% less and more volume (steps of 0.02 in ln V), and the shape and atoms relaxed, in the same magnetic order, the pressure changes by +3.31 and −2.95 GPa, which is a bulk modulus of 157 GPa. Each 1% of volume changes a by 0.34% and c by 0.32%.", "The integral of the spin density's size, which is 1.31 μB per atom, changes by −4.14% when squeezed and by +4.12% when stretched, so d ln m/d ln V is 2.07.", "The remaining notes are on the crystal's structure and ground state.", "In its magnetic order, a distortion shifts atoms by up to 0.08 Å, which is averaged out in the structure that is given."]}, "run_times": {"this_property": ["r²SCAN relaxation in a fixed cell, 7 runs (22 atoms, 486 k-points, spin-polarised): from 57 s to 4.7 min (both of those: 5 steps) on 16 vCPUs, summing to 15 min."]}}